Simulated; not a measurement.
{"formula": "Li5Co3O8", "space_group": "C2/m", "property": "refractive index and optical absorption", "method": {"name": "r²SCAN+U by independent particles, moved to HSE06's gap, without excitons, local fields, phonons or spin–orbit coupling", "program": "dft", "known_error": "We have no test on magnets, and in our tests on 54 other crystals with direct gaps over 1.2 eV, it missed the refractive index measured below the gap by 3% on average."}, "notes": ["In a magnet one shift for all transitions is crude, and those within an ion's own shell, which colour many such crystals, are missing.", "The onsets share the error of HSE06's gap. In our tests on 44 magnetic insulators of 3d metals, HSE06 missed the measured gap, mostly an edge of absorption, by 0.7 eV on average, and was usually too wide.", "The remaining notes are on the crystal's structure and ground state.", "In our tests on oxides, the gap in r²SCAN with a U missed measured ones by 0.5 eV on average, and was about as often too wide as too narrow.", "r²SCAN+U can choose the wrong magnetic order, or give one to a crystal that really has none."], "values": {"refractive_index_at_long_wavelengths": 2.46, "electronic_permittivity": 6.06, "refractive_index_at_589_nm": 2.77, "refractive_index_at_589_nm_by_polarisation": {"at 37° from c": 2.42, "along b": 2.75, "at 18° from a": 3.09}, "birefringence_at_long_wavelengths": 0.395, "birefringence_at_589_nm": 0.677, "abbe_number": null, "onset_of_direct_absorption_at_1_per_μm_eV": 2.32, "onset_above_band_gap_eV": 0.05, "onset_of_direct_absorption_at_10_per_μm_eV": 2.51, "direct_absorption_at_589_nm_per_μm": 0, "efficiency_of_an_ideal_solar_cell_0.5_μm_thick_by_direct_absorption_percent": 15.6}, "structure": {"cell": {"a": 9.691, "b": 5.614, "c": 4.902, "beta": 108.69}, "sites": [["Li", "2a", 0, 0, 0], ["Li", "4h", 0, 0.2414, 0.5], ["Li", "4i", 0.2475, 0, 0.4991], ["Co", "2b", 0, 0.5, 0], ["Co", "4e", 0.25, 0.25, 0], ["O", "4i", 0.1393, 0, 0.7798], ["O", "4i", 0.3691, 0, 0.2208], ["O", "8j", 0.1273, 0.2614, 0.2217]], "relaxed_in": "r²SCAN+U (U = 2.3 eV on Co)", "starting_structure": "a calculated one from the Alexandria database"}, "ground_state": {"method": "r²SCAN+U", "program": "dft", "energy_above_hull_meV_per_atom": 11, "magnetic_order": "antiferromagnetic"}, "notes_on_the_results": {"notes": ["Every transition is moved up by 1.12 eV, which makes the least direct gap 2.30 eV, as in HSE06. The band gap in HSE06 is 2.27 eV, and without phonons nothing is absorbed between the two.", "The transition across r²SCAN+U's least direct gap is forbidden or nearly so: its Kane energy 2|p|²/m is under 0.01 eV. The first transition at that point whose mean Kane energy is 1 eV or more lies 2.36 eV higher.", "Some polarisation reaches 1 per μm at 2.30 eV, and at 2.51 eV all of them do, a spread of 0.20 eV. The first polarisation lies at 7° from a and the last at 32° from c, 83° apart.", "Up to 9 eV, the mean ε₂, smoothed by 0.1 eV, has peaks of 6.8 at 3.9 eV and 8.4 at 5.4 eV.", "The mean index rises by 0.1981 from 656 to 486 nm, for an Abbe number of 8.9, which doesn't count, since the crystal absorbs at or near those wavelengths.", "Sunlight (AM1.5G) offers 9.5 mA/cm² above the band gap of 2.27 eV, of which a film 500 nm thick on a mirror, with no reflection at its front, absorbs 8.6. With only the radiative loss of a perfect absorber with that gap, a film's efficiency would be 15.6%."]}, "run_times": {"this_property": ["HSE06 single point with band energies (32 atoms, 30 k-points, bands at 6 k-points, spin-polarised): 2.0 min on 16 vCPUs (Intel Xeon).", "r²SCAN+U single point with independent-particle optics (32 atoms, 168 k-points, 213 bands, k·p interpolation between the k-points, spin-polarised): 2.6 min on 16 vCPUs (Intel Xeon).", "r²SCAN+U single point with independent-particle optics (32 atoms, 168 k-points, 1 k-point for the optics, 68 empty bands, spin-polarised): 1.9 min on 16 vCPUs (Intel Xeon).", "Together these used 1.7 vCPU-hours."]}}